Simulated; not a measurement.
{"formula": "NH4F", "space_group": "P-43m", "property": "Bader charges", "method": {"name": "r²SCAN+rVV10, with Bader's analysis of the density", "program": "our DFT code", "known_error": "In our tests on over 100 crystals, our DFT code's and VASP's mean charges of an element differed by 0.01 e in the median, and by about 0.3 e at most, in perchlorates, where our DFT code's match a calculation with all the electrons."}, "notes": ["A Bader charge is not an oxidation state: in a salt it's usually smaller, and in an alloy it also counts how the atoms share the space.", "Our own script averages the atoms' charges, and gives any maximum of the density on a bond between two like atoms of a non-metal or metalloid to those atoms.", "The remaining notes are on the crystal's structure and ground state.", "In a crystal of molecules, the gap in r²SCAN+rVV10 was typically 35 to 45% narrower than by G₀W₀ in our tests."], "values": {"mean_charges_e": {"N": -1.21, "H": 0.51, "F": -0.82}, "mean_basin_volumes_Å3": {"N": 12.1, "H": 2.1, "F": 13.7}}, "structure": {"cell": {"a": 3.241}, "sites": [["N", "1a", 0, 0, 0], ["H", "4e", 0.1847, 0.1847, 0.1847], ["F", "1b", 0.5, 0.5, 0.5]], "relaxed_in": "r²SCAN+rVV10", "starting_structure": "a calculated one from the Materials Cloud three-dimensional crystals database, as copied in the data set Massive Atomic Diversity"}, "ground_state": {"method": "r²SCAN+rVV10", "program": "our DFT code", "energy_above_hull_meV_per_atom": 0, "magnetic_order": "none"}, "run_times": {"this_property": ["Our DFT code, r²SCAN+rVV10 single point with Bader charges (6 atoms, 1,024 k-points): 4 s on 4 vCPUs (AMD EPYC)."]}}